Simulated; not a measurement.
{"formula": "CsIBr4", "space_group": "C2/c", "property": "relaxed structure and formation energy", "method": {"name": "r²SCAN+rVV10", "program": "dft"}, "notes": ["The values with spin–orbit coupling rest on a further run, with no atom moved. All the others leave it out.", "The hull is built from a list of measured and predicted phases of these elements, in the same method. Most of those were relaxed by a learned potential and then loosely by DFT, which in a few left the potential's cell as it was.", "A label such as Br1 counts that element's sites, in the structure's order.", "The formation energy is relative to bcc Cs, solid I₂ and solid Br₂.", "Our list of phases has no other structure of this formula, so none was compared.", "The gap of a halide in r²SCAN+rVV10 is typically 25 to 35% too narrow, by our tests."], "structure": {"cell": {"a": 13.093, "b": 6.19, "c": 11.167, "beta": 96.54}, "sites": [["Cs", "4e", 0, 0.2526, 0.25], ["I", "4c", 0.25, 0.25, 0], ["Br", "8f", 0.048, 0.2451, 0.9227], ["Br", "8f", 0.2234, 0.0827, 0.6505]], "relaxed_in": "r²SCAN+rVV10", "before_relaxation": {"source": "a calculated one from the Alexandria database", "space_group": "C2/c", "cell": {"a": 13.879, "b": 6.577, "c": 11.713, "beta": 101.39}, "sites": [["Cs", "4e", 0, 0.2426, 0.25], ["I", "4c", 0.25, 0.25, 0], ["Br", "8f", 0.052, 0.252, 0.928], ["Br", "8f", 0.2321, 0.0491, 0.6542]]}}, "values": {"formation_energy_eV_per_atom": -0.782, "energy_above_hull_meV_per_atom": 0, "cohesive_energy_eV_per_atom": 2.14, "band_gap_eV": 2.15, "gap_is_direct": false, "least_direct_gap_eV": 2.18, "density_g_per_cm3": 4.28, "volume_Å3_per_atom": 37.47, "magnetic_order": "none", "formation_energy_with_spin_orbit_eV_per_atom": -0.78, "band_gap_with_spin_orbit_eV": 2.05, "least_direct_gap_with_spin_orbit_eV": 2.06, "dimensions_of_bonding": 3, "is_polar": false, "nearest_neighbours_Å": {"I–Br": 2.69, "Cs–Br": 3.65}, "neighbours": {"Cs": "10 Br at 3.65 to 3.85 Å", "I": "4 Br (2 at 2.69 and 2 at 2.71 Å) [IBr₄ square]", "Br1": "1 I at 2.69 Å and 3 Cs (1 at 3.65, 1 at 3.68 and 1 at 3.78 Å)", "Br2": "1 I at 2.71 Å and 2 Cs at 3.80 and 3.85 Å"}, "lowest_mixture_of_other_formulas": [{"formula": "CsBr4", "space_group": "P2_1/c", "share_of_atoms": 0.556, "formation_energy_eV_per_atom": -0.894, "structure_is_by_analogy": true}, {"formula": "IBr", "space_group": "Cmcm", "share_of_atoms": 0.222, "formation_energy_eV_per_atom": -0.07, "structure_is_from": "the Materials Project"}, {"formula": "CsIBr2", "space_group": "Pnma", "share_of_atoms": 0.222, "formation_energy_eV_per_atom": -1.137, "structure_is_from": "our own calculations"}], "energy_above_that_mixture_meV_per_atom": -17}, "notes_on_the_results": {"notes": ["DFT reaches this structure both by itself and after a learned potential has taken the relaxation's first steps. No distortion of lower symmetry was looked for, except any that an order of spins or orbitals brings, so the crystal may be unstable against one.", "No moments survive from a start with parallel spins.", "The band gap is indirect, from the zone-boundary point k = (1, 0, 0) to a point near k = (0.41, 0.35, 0.14). The least direct gap lies at a point near k = (0.47, 0.33, 0.09). Here k is in the reciprocal axes of the conventional cell."], "on_the_method": {"known_error": "On compounds with a large volume per atom in our tests, it missed measured formation enthalpies by 0.06 eV per atom and volumes by 1.7% on average. Its competing phases and elements may have used any of our builds. Put on one zero, their energies agreed within 0.13 meV per atom in nine of ten, but about one magnetic run in fifty ended in another state."}}, "run_times": {"relaxation_and_ground_state": ["The learned potential PET-MAD, first guess at the structure, which DFT may not use (12 atoms): 12 s on 4 vCPUs (AMD EPYC).", "r²SCAN+rVV10 single point, 3 runs (12 atoms): from 13 s (16 k-points) to 25 s (24 k-points, spin-polarised) on 4 vCPUs (Intel Xeon), summing to 61 s.", "r²SCAN+rVV10 relaxation, 4 runs (12 atoms): from 5 s (15 k-points, 5 steps) to 9 s (24 k-points, 7 steps) on 16 vCPUs, summing to 25 s.", "r²SCAN+rVV10 single point with band energies, 3 runs (12 atoms, 24 k-points): from 5 s (bands at 30 k-points) to 7 s (bands at 35 k-points) on 16 vCPUs, summing to 18 s.", "r²SCAN+rVV10 single point with band energies (12 atoms, 24 k-points, bands at 15 k-points): 16 s on 4 vCPUs (Intel Xeon).", "r²SCAN+rVV10+SOC single point with band energies (12 atoms, 16 k-points, bands at 12 k-points): 11 s on 16 vCPUs (Intel Xeon).", "Together these used 20 vCPU-minutes."]}}